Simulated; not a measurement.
{"material": "amorphous SiO₂/largely crystalline HfO₂ with an oxide layer of 50% Be and 50% Nb, at 10.9×10¹⁴ cations/cm²", "family": "thinner and thicker dipole layers between amorphous silica and largely crystalline hafnia", "design": {"dopant": "Nb", "codopant": "Be", "share": 50, "cations": 12}, "added_cations_1e14_per_cm2": {"Be": 5.44, "Nb": 5.44}, "method": "Learned potentials made this structure. NEP89 quenched the two films, and PET-MAD relaxed them, and then, with every mass set to 25 u, melted the middle of the stack at 5000 K, held it at 3200 K for 4.5 ps, cooled it to 1400 K in 9 ps and then to 100 K, and relaxed it. r²SCAN at 500 eV (PAW, Γ point, dipole correction) then relaxed it for up to 12 steps, towards 0.12 eV/Å. Atoms tagged 0 stayed where the potentials put them, and those tagged 2 moved as one body. The undoped stacks' and crystalline oxides' values were calculated beforehand in the DFT code, with the same PAW files. A threshold shift is the vacuum step of a blank, which is the same stack with a layer of HfO₂, less this stack's. The blank's layer has as many cations as this one. What HSE06 adds to the blank is taken from a blank with eight. No cell was tested for whether bonds still join the silica to the hafnia.", "check_against_measurements": "At this dose the method failed its check. With La, Al and Y, mean shifts from the blank were 0.37 V off, where predicting no shift gives 0.29, though the three came out in the measured order. From the stack with no layer, which wasn't the check's zero, they were 0.20 V off. The measured values were interpolated or scaled from other doses, and the other elements and quantities are unchecked at this one. No measured shift was compared for Be. No measured shift was compared for Nb.", "limits": "There is no silicon channel, gate metal or fixed charge, and the layer was put at the interface by hand. The potentials have no explicit long-range electrostatics. PET-MAD's energies favour large dipoles more than r²SCAN's do, so it probably exaggerates differences between layers. The slab's free faces can set its gap. The melt's height is fixed by an assumed volume for each oxide, which the added thickness mostly repeats.", "note": "This is one small glass. Its step scatters from glass to glass by 0.6 to 1.2 V, depending on the layer, so only the mean of many is a prediction. A state's shares are as the DFT code divides it among the atoms, and another division would give other shares.", "zero_of_the_shifts": "The blank only adds HfO₂ to HfO₂, which should shift nothing, yet its vacuum step lies 0.41 ± 0.05 V from that of the stack with no layer, for an unknown cause. So the zero of these shifts is unsure by about that much, and those from the blank were mostly more negative than the measured ones. This layer's mean shift is negative from the blank and positive from the stack with no layer, so the calculation doesn't show which way it moves a threshold.", "threshold_shift_of_all_cells_V": {"mean": -0.128, "standard_error": 0.07, "cells": 126, "mean_from_the_stack_with_no_layer": 0.292}, "r2SCAN": {"vacuum_step_hafnia_less_silica_eV": -1.023, "slab_gap_eV": 3.597, "highest_filled_state_shares": {"O": 0.95, "Si": 0.0, "Hf": 0.03, "Be": 0.0, "Nb": 0.02}, "lowest_empty_state_shares": {"O": 0.3, "Si": 0.01, "Hf": 0.03, "Be": 0.0, "Nb": 0.65}, "threshold_shift_V": -0.771, "largest_force_left_eV_per_angstrom": 1.442, "dopants": {"Be": {"effective_coordination_number": 3.05, "oxygen_bond_angstrom": 1.566, "share_of_its_oxygens_on_Si": 0.5, "share_of_its_oxygens_on_Hf": 0.31}, "Nb": {"effective_coordination_number": 4.18, "oxygen_bond_angstrom": 1.894, "share_of_its_oxygens_on_Si": 0.25, "share_of_its_oxygens_on_Hf": 0.46}}, "Si_O_Si_bridges": 42, "oxygens_on_one_Si": 12, "O_O_bonds": 0}, "structure_from_the_learned_potentials": {"cell_angstrom": [10.5, 10.5, 30.0], "elements": "O O O O O O O O O O Si O O Si O Si O Si Si Si O O Si O Si Si O O O O O O O O O Si Si Si Si O O O O Si Si Si Si O O O O O O Si O Si Si Si O Si Si O O O Si O O O O O O O O O Hf O O Hf O O O O Hf Hf O Hf Hf O O O O O O O Hf Hf Hf O O O Hf O O O O Hf O O O O O Hf Hf O O O O Hf O O O Hf Hf O O Hf Hf O O O Hf O Hf O O Hf Hf O Hf O Hf O O O Be O O O O O Be O Nb Nb Be Nb Be O Nb O Be O O O Nb O O O O O O O O O O Nb Be", "tags": "111111010110011001101100110001111110100000001100101011010100010101000000212212122222111121121111122112211112221212222211212122112222211111212211111111111111111111111111111111111", "positions_angstrom": [[0.102, 6.257, 14.36], [0.97, 8.625, 15.863], [9.529, 9.848, 10.805], [1.283, 0.521, 10.03], [9.587, 4.966, 11.35], [1.269, 4.117, 13.28], [4.453, 9.65, 6.814], [6.88, 1.05, 12.637], [8.537, 1.467, 6.365], [8.641, 7.235, 10.394], [3.483, 5.818, 11.878], [7.376, 3.233, 5.052], [0.946, 4.693, 7.054], [2.574, 3.258, 12.777], [5.645, 0.051, 10.586], [6.876, 3.673, 8.976], [5.668, 2.308, 6.577], [3.178, 1.178, 14.977], [1.168, 2.135, 10.359], [7.638, 4.477, 6.093], [7.459, 4.783, 9.978], [6.962, 2.118, 9.506], [7.037, 1.801, 5.837], [3.736, 7.984, 8.873], [1.441, 5.681, 13.731], [10.432, 10.288, 9.554], [4.227, 7.091, 6.466], [0.634, 2.072, 6.645], [2.06, 8.692, 6.947], [9.587, 8.045, 12.735], [3.733, 4.332, 12.393], [3.819, 5.907, 10.324], [5.422, 9.149, 12.869], [10.277, 2.455, 11.059], [7.122, 6.875, 13.152], [10.15, 5.696, 7.078], [5.971, 7.613, 12.339], [1.544, 3.213, 7.383], [5.978, 0.838, 9.224], [6.539, 0.26, 5.46], [0.088, 8.867, 8.78], [5.784, 6.479, 8.443], [7.687, 3.846, 7.591], [4.573, 2.698, 7.703], [6.356, 10.225, 11.968], [4.774, 6.978, 9.579], [0.469, 8.68, 7.198], [9.09, 5.178, 5.952], [5.71, 7.564, 10.751], [5.279, 3.87, 8.618], [3.105, 2.468, 14.039], [10.352, 9.984, 6.422], [2.348, 2.398, 11.45], [8.906, 8.48, 11.36], [9.738, 0.863, 8.552], [7.542, 1.937, 13.824], [5.798, 6.813, 6.835], [8.881, 5.64, 10.087], [4.536, 1.378, 8.659], [9.944, 0.983, 6.952], [3.575, 8.362, 7.284], [7.417, 9.024, 11.779], [6.461, 5.6, 6.006], [2.031, 6.385, 12.333], [6.073, 9.755, 6.677], [3.629, 10.444, 14.109], [9.519, 5.755, 8.571], [6.605, 8.215, 6.525], [3.15, 3.108, 7.042], [6.627, 10.364, 8.093], [1.504, 2.949, 8.971], [10.481, 7.232, 6.68], [4.646, 1.374, 23.13], [6.945, 1.208, 17.553], [1.143, 8.095, 24.52], [1.141, 9.349, 22.937], [1.151, 10.286, 19.058], [6.392, 5.51, 23.42], [4.816, 7.972, 19.006], [1.146, 6.623, 23.132], [6.392, 4.136, 24.89], [8.14, 9.351, 22.937], [9.893, 5.512, 23.42], [4.645, 2.843, 24.522], [2.982, 8.003, 20.797], [1.28, 3.936, 20.877], [9.785, 0.894, 19.176], [9.915, 5.017, 21.092], [8.143, 6.626, 23.13], [8.432, 7.215, 19.725], [2.488, 2.38, 17.933], [1.146, 4.098, 22.94], [0.879, 7.291, 19.579], [6.398, 0.02, 21.315], [2.824, 6.505, 19.375], [1.111, 8.977, 20.833], [2.781, 1.196, 19.521], [2.895, 1.696, 24.948], [2.893, 4.137, 24.898], [10.27, 2.081, 17.518], [8.033, 3.968, 20.814], [9.888, 1.697, 24.947], [2.895, 6.947, 24.948], [6.432, 5.308, 21.307], [8.423, 2.246, 19.851], [6.436, 6.578, 19.518], [4.411, 8.037, 15.033], [6.392, 9.387, 24.895], [8.143, 1.379, 23.121], [4.643, 6.626, 23.128], [2.776, 10.473, 21.267], [9.891, 0.261, 23.421], [4.694, 3.975, 20.77], [6.392, 6.945, 24.947], [9.893, 6.947, 24.946], [4.649, 9.35, 22.935], [4.64, 4.098, 22.939], [2.893, 0.261, 23.42], [8.522, 8.316, 15.393], [7.489, 4.789, 19.1], [1.142, 1.374, 23.137], [4.658, 9.211, 20.792], [4.645, 8.095, 24.52], [9.922, 10.434, 21.119], [2.893, 9.388, 24.889], [8.143, 2.845, 24.516], [6.517, 1.249, 19.676], [6.312, 2.757, 21.071], [8.143, 4.103, 22.934], [6.398, 1.694, 24.945], [8.142, 8.095, 24.521], [9.892, 4.139, 24.891], [6.395, 0.258, 23.419], [2.87, 5.272, 21.279], [4.632, 0.257, 19.439], [4.387, 8.373, 17.073], [8.212, 8.921, 20.892], [6.879, 6.625, 17.471], [1.143, 2.847, 24.524], [6.241, 9.288, 16.668], [2.894, 5.509, 23.425], [9.888, 9.388, 24.892], [6.338, 8.02, 20.996], [1.622, 4.78, 19.071], [3.912, 6.85, 14.286], [2.762, 5.957, 14.704], [8.656, 3.068, 13.249], [4.552, 6.739, 12.813], [4.645, 5.432, 19.408], [3.138, 6.712, 17.324], [4.446, 9.262, 14.11], [8.146, 5.323, 15.074], [7.954, 5.116, 17.144], [1.133, 10.027, 16.813], [2.874, 5.428, 16.27], [7.743, 10.35, 16.611], [9.596, 3.509, 11.906], [1.601, 4.417, 16.24], [8.846, 7.062, 14.214], [6.581, 3.09, 14.401], [7.742, 4.099, 14.2], [6.888, 3.639, 16.838], [5.075, 2.767, 18.876], [1.702, 0.898, 15.621], [0.938, 3.541, 17.656], [4.185, 4.439, 16.487], [7.951, 0.802, 14.948], [7.99, 10.191, 19.295], [3.01, 9.709, 17.357], [9.957, 7.917, 21.444], [9.601, 10.167, 17.305], [4.374, 1.506, 16.058], [9.714, 4.801, 17.583], [0.695, 2.272, 19.982], [3.078, 2.729, 20.81], [5.092, 2.997, 16.979], [9.93, 6.85, 20.246]]}, "structure_after_r2SCAN": {"cell_angstrom": [10.5, 10.5, 30.0], "elements": "O O O O O O O O O O Si O O Si O Si O Si Si Si O O Si O Si Si O O O O O O O O O Si Si Si Si O O O O Si Si Si Si O O O O O O Si O Si Si Si O Si Si O O O Si O O O O O O O O O Hf O O Hf O O O O Hf Hf O Hf Hf O O O O O O O Hf Hf Hf O O O Hf O O O O Hf O O O O O Hf Hf O O O O Hf O O O Hf Hf O O Hf Hf O O O Hf O Hf O O Hf Hf O Hf O Hf O O O Be O O O O O Be O Nb Nb Be Nb Be O Nb O Be O O O Nb O O O O O O O O O O Nb Be", "tags": "111111010110011001101100110001111110100000001100101011010100010101000000212212122222111121121111122112211112221212222211212122112222211111212211111111111111111111111111111111111", "positions_angstrom": [[0.23, 6.053, 14.205], [0.938, 8.65, 16.016], [9.549, 9.871, 10.801], [1.303, 0.527, 10.025], [9.542, 4.918, 11.367], [1.654, 3.883, 13.541], [4.453, 9.65, 6.814], [6.799, 0.993, 12.861], [8.537, 1.467, 6.365], [8.71, 7.243, 10.454], [3.66, 5.635, 11.881], [7.376, 3.233, 5.052], [0.946, 4.693, 7.054], [2.846, 3.056, 12.783], [5.671, 0.122, 10.636], [6.876, 3.673, 8.976], [5.668, 2.308, 6.577], [3.442, 1.133, 15.183], [1.212, 2.141, 10.369], [7.638, 4.477, 6.093], [7.45, 4.804, 9.966], [6.97, 2.121, 9.5], [7.037, 1.801, 5.837], [3.736, 7.984, 8.873], [1.663, 5.516, 13.769], [10.449, 10.295, 9.552], [4.227, 7.091, 6.466], [0.634, 2.072, 6.645], [2.06, 8.692, 6.947], [9.662, 8.176, 12.801], [4.008, 4.167, 12.441], [3.949, 5.814, 10.324], [5.413, 9.121, 12.859], [10.347, 2.449, 11.129], [7.229, 6.885, 13.06], [10.15, 5.696, 7.078], [6.049, 7.599, 12.284], [1.544, 3.213, 7.383], [5.978, 0.838, 9.224], [6.539, 0.26, 5.46], [0.088, 8.867, 8.78], [5.784, 6.479, 8.443], [7.687, 3.846, 7.591], [4.573, 2.698, 7.703], [6.363, 10.239, 12.013], [4.785, 6.977, 9.576], [0.469, 8.68, 7.198], [9.09, 5.178, 5.952], [5.729, 7.632, 10.706], [5.279, 3.87, 8.618], [3.447, 1.902, 13.736], [10.352, 9.984, 6.422], [2.465, 2.418, 11.37], [8.954, 8.514, 11.407], [9.738, 0.863, 8.552], [7.547, 1.881, 14.01], [5.798, 6.813, 6.835], [8.885, 5.645, 10.098], [4.536, 1.378, 8.659], [9.944, 0.983, 6.952], [3.575, 8.362, 7.284], [7.45, 9.079, 11.773], [6.461, 5.6, 6.006], [2.159, 6.072, 12.274], [6.073, 9.755, 6.677], [4.294, 10.25, 15.048], [9.519, 5.755, 8.571], [6.605, 8.215, 6.525], [3.15, 3.108, 7.042], [6.627, 10.364, 8.093], [1.504, 2.949, 8.971], [10.481, 7.232, 6.68], [4.689, 1.892, 23.126], [6.819, 1.731, 17.528], [1.187, 8.613, 24.515], [1.184, 9.867, 22.932], [1.263, 10.825, 19.144], [6.436, 6.029, 23.415], [4.829, 8.408, 19.045], [1.189, 7.142, 23.127], [6.435, 4.654, 24.885], [8.183, 9.869, 22.932], [9.936, 6.03, 23.415], [4.689, 3.362, 24.517], [3.012, 8.511, 20.821], [1.291, 4.472, 20.89], [9.911, 1.486, 19.159], [9.948, 5.404, 21.153], [8.186, 7.145, 23.125], [8.464, 7.955, 19.507], [2.282, 2.803, 17.979], [1.19, 4.616, 22.935], [0.942, 7.933, 19.45], [6.501, 0.549, 21.271], [2.886, 7.009, 19.372], [1.189, 9.532, 20.827], [2.842, 1.729, 19.529], [2.938, 2.214, 24.943], [2.936, 4.655, 24.893], [10.097, 2.732, 17.556], [8.103, 4.483, 20.796], [9.932, 2.215, 24.942], [2.939, 7.466, 24.943], [6.491, 5.82, 21.301], [8.421, 2.74, 19.842], [6.489, 7.07, 19.551], [4.929, 7.787, 15.09], [6.436, 9.906, 24.89], [8.187, 1.897, 23.116], [4.687, 7.144, 23.124], [2.839, 10.989, 21.288], [9.934, 0.779, 23.416], [4.72, 4.483, 20.769], [6.435, 7.463, 24.942], [9.937, 7.465, 24.941], [4.693, 9.868, 22.93], [4.684, 4.617, 22.934], [2.936, 0.78, 23.415], [8.736, 7.752, 15.667], [7.736, 5.455, 19.119], [1.186, 1.892, 23.132], [4.688, 9.708, 20.772], [4.688, 8.613, 24.515], [9.899, 10.977, 21.097], [2.937, 9.906, 24.884], [8.187, 3.363, 24.511], [6.513, 1.825, 19.656], [6.322, 3.283, 21.065], [8.187, 4.621, 22.929], [6.441, 2.212, 24.94], [8.186, 8.614, 24.516], [9.935, 4.657, 24.886], [6.439, 0.777, 23.414], [2.893, 5.815, 21.266], [4.66, 0.764, 19.435], [4.598, 8.523, 17.03], [8.24, 9.522, 20.858], [6.578, 7.018, 17.465], [1.187, 3.365, 24.519], [6.447, 9.602, 16.844], [2.938, 6.027, 23.42], [9.932, 9.906, 24.887], [6.401, 8.556, 20.99], [1.625, 5.308, 19.067], [4.245, 6.727, 14.293], [2.93, 6.097, 14.679], [8.544, 3.026, 13.29], [4.696, 6.636, 12.768], [4.697, 5.933, 19.437], [3.288, 6.948, 17.321], [4.898, 9.112, 14.331], [8.162, 5.308, 14.97], [8.016, 5.789, 17.05], [1.239, 10.069, 16.908], [3.046, 5.709, 16.279], [7.81, 10.762, 17.008], [9.538, 3.46, 11.912], [1.707, 4.764, 16.23], [9.014, 6.909, 14.144], [6.611, 3.024, 14.748], [7.738, 4.03, 14.318], [7.173, 4.18, 17.005], [5.115, 3.306, 18.808], [1.899, 0.864, 15.635], [0.888, 4.101, 17.663], [4.41, 4.777, 16.36], [8.102, 0.85, 15.14], [8.002, 10.764, 19.107], [3.038, 9.69, 17.5], [9.976, 8.462, 21.337], [9.796, 10.596, 17.41], [4.299, 1.998, 16.288], [9.792, 5.521, 17.456], [0.682, 2.798, 20.067], [3.101, 3.262, 20.802], [5.395, 3.383, 16.892], [9.956, 7.66, 19.971]]}, "run_times": ["melt and quench of 2 cells with the learned potential PET-MAD, 64 runs (177 atoms): 2,100 to 5,420 s each on 4 vCPUs (AMD EPYC, Intel Xeon).", "r²SCAN relaxation, 127 runs (177 atoms): 115 to 738 s each on 16 vCPUs (AMD EPYC, Intel Xeon).", "HSE06 single point, 4 runs (177 atoms): 435 to 541 s each on 16 vCPUs (AMD EPYC)."]}